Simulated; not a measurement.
{"formula": "Sc12Ir3Br16", "space_group": "P-1", "property": "electric field gradients and quadrupole couplings", "method": {"name": "r²SCAN+rVV10", "program": "dft", "known_error": "These runs use the DFT code's usual PAW data, as the ground state did."}, "notes": ["The gradients are for atoms at rest. Vzz is the tensor's principal value of largest size. A coupling is the size of eQVzz/h, for the isotope's tabulated quadrupole moment Q (Stone, IAEA, INDC(NDS)-0833, 2021). A site's number counts its element's sites in the structure's order.", "Spin–orbit coupling is left out, which can move the gradients at and beside Ir. In our tests it moved some heavy elements' by next to nothing, and Bi's in Bi₂Se₃ by over half.", "The gradients are those of the magnetic state, whose order, uneven filling of the orbitals or slight distortion can give a site a gradient or an asymmetry that the structure's symmetry forbids. Where it makes a site's atoms differ, the largest is given. An NQR line leaves out the hyperfine field of that order, which would split it.", "The remaining notes are on the crystal's structure and ground state.", "The ground state's band edges weren't searched for again with spin–orbit coupling, so its gap with that may be too wide. The ground state's two gaps alone don't show whether spin–orbit coupling has inverted the bands.", "Without a U, r²SCAN+rVV10 can turn an insulating oxide or halide with moments into a metal.", "r²SCAN+rVV10 can give a metal moments that are too large, or that the real one lacks, and can choose the wrong order."], "caution": "Some of these results are doubtful; see the notes after them.", "values": {"sites": {"Sc1": {"Vzz_1e21_V_per_m2": -5.29, "asymmetry": 0.11, "isotope": "45Sc", "quadrupole_coupling_size_MHz": 28.1, "highest_NQR_line_MHz": 6.03}, "Sc2": {"Vzz_1e21_V_per_m2": -5.64, "asymmetry": 0.08, "isotope": "45Sc", "quadrupole_coupling_size_MHz": 30.0, "highest_NQR_line_MHz": 6.42}, "Sc3": {"Vzz_1e21_V_per_m2": -5.53, "asymmetry": 0.05, "isotope": "45Sc", "quadrupole_coupling_size_MHz": 29.4, "highest_NQR_line_MHz": 6.3}, "Sc4": {"Vzz_1e21_V_per_m2": -5.48, "asymmetry": 0.07, "isotope": "45Sc", "quadrupole_coupling_size_MHz": 29.1, "highest_NQR_line_MHz": 6.24}, "Sc5": {"Vzz_1e21_V_per_m2": 2.94, "asymmetry": 0.3, "isotope": "45Sc", "quadrupole_coupling_size_MHz": 15.6, "highest_NQR_line_MHz": 3.32}, "Sc6": {"Vzz_1e21_V_per_m2": 2.7, "asymmetry": 0.45, "isotope": "45Sc", "quadrupole_coupling_size_MHz": 14.4, "highest_NQR_line_MHz": 3.02}, "Ir1": {"Vzz_1e21_V_per_m2": 13.7, "asymmetry": 0.74, "Vzz_axis": "along a (towards a neighbouring Ir)", "isotope": "191Ir", "quadrupole_coupling_size_MHz": 269, "highest_NQR_line_MHz": 147}, "Ir2": {"Vzz_1e21_V_per_m2": -22.7, "asymmetry": 0.25, "Vzz_axis": "at 51° to its shortest bond (to Sc)", "isotope": "191Ir", "quadrupole_coupling_size_MHz": 449, "highest_NQR_line_MHz": 227}, "Br1": {"Vzz_1e21_V_per_m2": 5.37, "asymmetry": 0.14, "isotope": "79Br", "quadrupole_coupling_size_MHz": 40.1, "highest_NQR_line_MHz": 20.1}, "Br2": {"Vzz_1e21_V_per_m2": -10.9, "asymmetry": 0.57, "isotope": "79Br", "quadrupole_coupling_size_MHz": 81.4, "highest_NQR_line_MHz": 42.8}, "Br3": {"Vzz_1e21_V_per_m2": 5.4, "asymmetry": 0.25, "isotope": "79Br", "quadrupole_coupling_size_MHz": 40.3, "highest_NQR_line_MHz": 20.4}, "Br4": {"Vzz_1e21_V_per_m2": -11.0, "asymmetry": 0.6, "isotope": "79Br", "quadrupole_coupling_size_MHz": 82.1, "highest_NQR_line_MHz": 43.4}, "Br5": {"Vzz_1e21_V_per_m2": 5.9, "asymmetry": 0.18, "isotope": "79Br", "quadrupole_coupling_size_MHz": 44.0, "highest_NQR_line_MHz": 22.1}, "Br6": {"Vzz_1e21_V_per_m2": -5.41, "asymmetry": 0.7, "isotope": "79Br", "quadrupole_coupling_size_MHz": 40.4, "highest_NQR_line_MHz": 21.8}, "Br7": {"Vzz_1e21_V_per_m2": 6.44, "asymmetry": 0.11, "isotope": "79Br", "quadrupole_coupling_size_MHz": 48.0, "highest_NQR_line_MHz": 24.1}, "Br8": {"Vzz_1e21_V_per_m2": -5.15, "asymmetry": 0.84, "isotope": "79Br", "quadrupole_coupling_size_MHz": 38.4, "highest_NQR_line_MHz": 21.3}}}, "structure": {"cell": {"a": 8.873, "b": 10.497, "c": 11.184, "alpha": 116.48, "beta": 102.13, "gamma": 101.84}, "sites": [["Sc", "2i", 0.0771, 0.7451, 0.844], ["Sc", "2i", 0.1379, 0.0367, 0.811], ["Sc", "2i", 0.2247, 0.9637, 0.1893], ["Sc", "2i", 0.286, 0.2564, 0.1561], ["Sc", "2i", 0.3947, 0.8401, 0.7477], ["Sc", "2i", 0.4546, 0.7902, 0.0236], ["Ir", "1a", 0, 0, 0], ["Ir", "2i", 0.3405, 0.0004, 0.999], ["Br", "2i", 0.0637, 0.7441, 0.5947], ["Br", "2i", 0.0771, 0.914, 0.3552], ["Br", "2i", 0.1621, 0.6569, 0.0369], ["Br", "2i", 0.1989, 0.4963, 0.296], ["Br", "2i", 0.3107, 0.3429, 0.9571], ["Br", "2i", 0.331, 0.569, 0.739], ["Br", "2i", 0.4009, 0.2574, 0.4053], ["Br", "2i", 0.4453, 0.0655, 0.6838]], "relaxed_in": "r²SCAN+rVV10", "starting_structure": "a calculated one from the Materials Project"}, "ground_state": {"method": "r²SCAN+rVV10", "program": "dft", "energy_above_hull_meV_per_atom": 0, "magnetic_order": "ferromagnetic", "kind_of_order_is_decided_in_this_method": false}, "notes_on_the_results": {"notes": ["By Löwdin's projections in the DFT code, Ir1's d orbitals hold 7.94 electrons, and dxy + dx²−y² − (dxz + dyz)/2 − dz² is +0.11, with z along the axis of Vzz; Ir2's d orbitals hold 7.96 electrons, and dxy + dx²−y² − (dxz + dyz)/2 − dz² is −0.03, with z along the axis of Vzz. These counts move charge from anions to cations, so they compare only between sites with like neighbours, and to about 0.03 electron. A positive imbalance makes Vzz more positive, but uneven p orbitals, which aren't counted, often outweigh it.", "The gradient at Ir1 and Ir2 is less sure than the known error says.", "At Sc1, Sc2, Sc3, Sc4, Sc5, Sc6, Br1, Br2, Br3, Br4, Br5, Br6, Br7 and Br8, a coarser mesh of k-points may change the gradient by up to a quarter, or by 0.04 × 10²¹ V/m² where it is small.", "Where the asymmetry is near 1, Vzz's sign and axis say little.", "The remaining notes are on the crystal's structure and ground state.", "The magnetic order is undecided, since a rougher run with opposed spins, which are slight within the atomic spheres, ended near or below parallel spins and wasn't followed up.", "The ground state's Fermi level lies less than 0.1 eV below a gap of about 0.9 eV, with 1 hole between them for every 31 atoms."]}, "run_times": {"this_property": ["r²SCAN+rVV10 single point with electric field gradients (31 atoms, 120 k-points, spin-polarised): 9.7 min on 16 vCPUs (Intel Xeon).", "r²SCAN+rVV10 single point with electric field gradients on a coarser k-mesh as a check (31 atoms, 80 k-points, spin-polarised): 5.6 min on 16 vCPUs (Intel Xeon).", "r²SCAN+rVV10 single point (31 atoms, 120 k-points, spin-polarised): 6.2 min on 16 vCPUs (AMD EPYC).", "Together these used 5.7 vCPU-hours."]}}